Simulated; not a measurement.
{"formula": "Ni6Pt5Cu", "space_group": "Immm", "property": "orbital make-up of the electronic states", "method": {"name": "r²SCAN, with Löwdin's projections of the states", "program": "our DFT code", "known_error": "In our tests on 61 crystals, our DFT code and VASP agreed within 0.05 eV on a centre and 1 point on a share nine times in ten, but another choice of orbitals often changes a share by 10 to 60% of itself, and typically moves a centre by 0.1 eV, or by 0.3 for an early metal's d and 0.7 for a metal's p."}, "notes": ["Our DFT code projects the states on free atoms' orbitals, made orthogonal by Löwdin's method, and our own script averages over energy, so counts and shares are approximate.", "A shell's centre is the mean energy of the middle 80% of its filled states, over all its element's atoms, and its marks are the means around their 10% and 90% points. Its count includes its share of the bonds, so a formally empty shell has one too.", "Energies are from the Fermi level, and states are counted down to −12 eV. A shell may have gaps between its marks, so its centre is a mean and needn't be a level. Weight in a distant band can pull a mark far out, and the centre too.", "Densities of states are of both spins, and are converged to about 5%, except beside narrow peaks and in dips. Those at the Fermi level are averaged over about 0.1 eV, so beside a steep edge they take in its tail.", "The rest of the states lies in shells that aren't named, such as most elements' outer s, or in no orbital, as between the atoms. Most metals' empty p shells aren't projected on, so their neighbours' counts and shares take in part of that weight.", "These states are calculated without spin–orbit coupling, which would split Pt 5d.", "The remaining notes are on the crystal's structure and ground state.", "r²SCAN can give a metal moments that are too large, or that the real one lacks, and can choose the wrong order."], "structure": {"cell": {"a": 3.768, "b": 7.224, "c": 11.288}, "sites": [["Ni", "4g", 0, 0.2503, 0], ["Ni", "8l", 0, 0.2488, 0.3349], ["Pt", "2b", 0, 0.5, 0.5], ["Pt", "4i", 0, 0, 0.169], ["Pt", "4j", 0.5, 0, 0.3401], ["Cu", "2c", 0.5, 0.5, 0]], "relaxed_in": "r²SCAN", "starting_structure": "a calculated one from the Alexandria database"}, "values": {"filled_shells": {"Ni 3d": {"electrons_per_atom": 8.7, "centre_eV": -2.04, "lower_mark_eV": -4.4, "upper_mark_eV": -0.6}, "Pt 5d": {"electrons_per_atom": 9.0, "centre_eV": -3.77, "lower_mark_eV": -6.0, "upper_mark_eV": -1.0}, "Cu 3d": {"electrons_per_atom": 9.7, "centre_eV": -2.74, "lower_mark_eV": -4.5, "upper_mark_eV": -1.3}}, "states_at_the_fermi_level_per_eV_per_atom": 1.13, "mean_states_per_eV_per_atom_in_ranges_from_the_fermi_level": {"−1.5 to 0 eV": 1.65, "−0.3 to 0 eV": 1.12, "0 to 0.3 eV": 1.07, "0 to 1.5 eV": 0.59}, "shares_at_the_fermi_level_percent": {"Ni 3d": 66, "Pt 5d": 24, "Cu 3d": 2, "the rest": 8}, "states_at_the_fermi_level_per_eV_per_atom_of_its_element": {"Ni 3d": 1.49, "Pt 5d": 0.65, "Cu 3d": 0.29}}, "ground_state": {"method": "r²SCAN", "program": "our DFT code", "energy_above_hull_meV_per_atom": 27, "magnetic_order": "ferromagnetic"}, "notes_on_the_results": {"notes": ["Within 1.5 eV of the Fermi level the density of states, per eV and atom and averaged over about 0.1 eV, is highest (2.20) at −1.20 eV. Within 1.5 eV of the Fermi level it is lowest (0.24) at the upper end of that range."]}, "run_times": {"this_property": ["Our DFT code, r²SCAN single point with density of states (12 atoms, 11×11×11 k-mesh, 20×20×20 k-mesh for the density of states, spin-polarised): 6.4 min on 16 vCPUs (Intel Xeon)."]}}